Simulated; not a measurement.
{"material": "amorphous La₃₂Lu₃₀Al₂₀Hf₁₈ oxide", "family": "amorphous high-κ oxides", "design": {"base": "La", "second": "Hf", "second_percent": 18, "third": "Al", "third_percent": 20, "fourth": "Lu", "fourth_percent": 30, "nitrogen": 0}, "nominal_atomic_percent": {"Al": 7.72, "Hf": 6.95, "La": 12.36, "Lu": 11.58, "O": 61.39}, "method": "One cell of this glass, which learned potentials quenched from the melt and DFT then relaxed. One cell's values scatter about the glass's. Springs kept the hot anions from pairing. So fast a quench leaves more disorder than a real glass has, and the composition may really crystallise or unmix. VASP then calculated the cells in r²SCAN+rVV10 at one k-point, without spin. A cell counts as relaxed if no force is over 0.15 eV/Å. A learned potential proposes how the ions follow a strain or a field, and directions in which it slides are pinned. That can leave one cell's modulus a fifth too high. The moduli are Voigt's averages, an upper bound. Neighbours are counted within 1.32 times the cation's usual distance to its three nearest anions, and their means are over the cations. The mean bond length averages each kind of bond's median. The formation energy is from the elements' crystals and molecules, whose runs had their own cutoff and k-meshes, with no correction. The electrons' responses are plain r²SCAN's. The spectrum is of independent electrons on a finer mesh, with the empty bands raised by HSE06's shift. Tauc's line is fitted where α is 30,000 to 200,000 per cm, and no gap is given where it ends well below the cells' lowest transitions. The index is at 633 nm, from ε∞ in a finite field, with that spectrum's dispersion.", "check_against_measurements": {"summary": "Against measurements on dense films and bulk glasses of oxides and oxynitrides, this method's mean error, and its root-mean-square error in a change, were: density 1% low and 5% (45 cases); Young's modulus 18% low and 21% (29 cases); index 1% high and 3% (34 cases); dielectric constant κ 3% low and 37% (76 cases); Tauc gap 13% low and 23% (31 cases, and 1 with no value). Over amorphous materials of all sorts, they were 1% high and 2% for 50 bond lengths, and 1% high and 13% for 53 coordination numbers. No formation energy or thermal conductivity was compared.", "properties": {"density": {"bar": "met", "least_change_taken_as_resolved": "12%"}, "Young's modulus": {"bar": "missed, with an error in a change of 21% (23% among films), against a bar of 11% and 64% for predicting no change", "least_change_taken_as_resolved": "26%"}, "refractive index": {"bar": "missed, with an error in a change of 4.1% among films, against a bar of 3.5% and 19% for predicting no change", "least_change_taken_as_resolved": "7%"}, "dielectric constant κ": {"bar": "missed, with an error in a change of 37% (45% among films), against a bar of 15% and 90% for predicting no change", "least_change_taken_as_resolved": "57%"}, "Tauc gap": {"bar": "missed, with an error in a change of 23%, against a bar of 9% and 39% for predicting no change", "least_change_taken_as_resolved": "26%"}, "mean bond length": {"bar": "missed, with an error in a change of 2.7% among films, against a bar of 2% and 22% for predicting no change", "least_change_taken_as_resolved": "4%"}, "mean coordination number": {"bar": "missed, with an error in a change of 13% (15% among films), against a bar of 10% and 69% for predicting no change", "least_change_taken_as_resolved": "17%"}}}, "known_limit": "In the comparison with measurements, five of nine films with much La or Zr had a calculated κ of 1.6 to 1.8 times the measured one, though two of LaLuO₃ had a third too little. So a rise in κ that comes from adding either may not be real.", "atoms_in_the_cell": {"Al": 8, "Hf": 7, "La": 13, "Lu": 11, "O": 62}, "density_g_per_cm3": 7.356, "youngs_modulus_gpa": 119.349, "mean_coordination": 6.154, "mean_bond_length_angstrom": 2.256, "formation_energy_ev_per_atom": -3.653, "bulk_modulus_gpa": 114.627, "shear_modulus_gpa": 44.987, "failures": [], "structure_from_the_learned_potential": {"cubic_cell_side_angstrom": 11.238, "positions_angstrom": {"Al": [[2.062, 0.944, 6.18], [2.93, 7.223, 2.467], [7.262, 9.763, 3.245], [0.171, 5.511, 3.309], [10.928, 7.579, 5.512], [11.074, 2.297, 4.456], [7.499, 7.497, 5.508], [10.179, 2.947, 0.78]], "Hf": [[8.414, 6.24, 2.47], [3.864, 4.043, 9.938], [3.458, 8.709, 10.427], [9.11, 5.097, 10.52], [7.711, 8.759, 0.278], [1.627, 0.665, 0.549], [3.948, 0.668, 9.528]], "La": [[0.936, 2.826, 8.984], [4.918, 6.4, 7.41], [8.702, 0.361, 9.042], [0.219, 7.94, 0.679], [1.437, 6.39, 8.662], [2.046, 4.424, 5.639], [5.971, 9.968, 7.332], [5.699, 4.762, 4.097], [4.448, 1.231, 3.772], [9.491, 4.482, 6.512], [2.446, 3.695, 1.776], [9.155, 7.916, 8.388], [7.695, 1.499, 5.452]], "Lu": [[4.527, 2.569, 7.027], [10.124, 10.305, 5.823], [5.446, 10.875, 0.867], [5.612, 6.175, 0.565], [2.301, 8.809, 5.925], [1.497, 10.488, 3.444], [4.941, 8.379, 4.169], [7.098, 2.838, 1.495], [6.917, 3.735, 8.74], [9.68, 11.08, 2.023], [1.008, 10.235, 8.643]], "O": [[7.494, 10.464, 1.423], [7.853, 9.386, 9.617], [4.384, 8.812, 6.225], [11.051, 0.61, 3.88], [3.226, 4.218, 7.891], [1.91, 4.594, 10.233], [4.247, 4.575, 0.612], [3.414, 10.015, 8.76], [7.573, 8.089, 2.428], [0.699, 2.191, 6.014], [2.837, 10.984, 4.997], [11.217, 5.937, 5.017], [5.035, 2.496, 9.124], [8.632, 10.752, 3.864], [9.484, 2.888, 4.899], [5.505, 8.506, 0.075], [6.818, 5.007, 2.028], [0.577, 10.427, 1.467], [7.536, 3.723, 10.763], [10.486, 6.594, 10.114], [5.479, 10.233, 3.029], [5.987, 4.09, 6.649], [2.769, 1.222, 7.888], [0.963, 10.752, 6.593], [2.544, 0.941, 2.369], [0.51, 3.75, 3.576], [3.365, 10.779, 11.237], [9.502, 4.511, 1.355], [0.526, 2.287, 1.063], [3.631, 3.917, 3.662], [10.361, 6.694, 2.527], [10.246, 3.403, 10.291], [7.069, 7.709, 7.29], [5.81, 6.723, 5.221], [8.365, 2.429, 7.718], [1.392, 8.593, 9.943], [2.885, 2.111, 10.642], [9.015, 1.711, 1.251], [0.586, 0.569, 9.974], [2.758, 8.47, 3.741], [8.175, 6.053, 4.458], [7.931, 6.681, 0.209], [1.703, 5.96, 2.546], [0.254, 8.985, 4.603], [2.716, 6.594, 6.397], [4.622, 6.774, 2.572], [9.282, 8.067, 5.903], [0.448, 7.97, 7.093], [6.562, 2.563, 3.682], [5.48, 5.24, 9.565], [9.619, 9.275, 0.595], [5.798, 0.003, 9.813], [8.47, 5.309, 8.587], [5.408, 1.614, 1.381], [5.575, 0.846, 6.24], [6.898, 9.05, 4.865], [0.267, 4.606, 7.537], [8.192, 10.934, 6.899], [3.63, 7.116, 9.32], [2.65, 8.01, 0.935], [10.174, 10.085, 8.227], [3.166, 2.273, 5.513]]}}, "structure_relaxed_by_dft": {"cubic_cell_side_angstrom": 11.179, "positions_angstrom": {"Al": [[2.046, 0.872, 6.148], [2.855, 7.098, 2.397], [7.178, 9.777, 3.268], [11.143, 5.316, 3.013], [10.755, 7.449, 5.237], [11.014, 2.224, 4.449], [7.417, 7.488, 5.479], [10.201, 3.014, 0.9]], "Hf": [[8.378, 6.355, 2.508], [3.835, 4.061, 9.882], [3.476, 8.624, 10.349], [9.129, 5.173, 10.451], [7.649, 8.777, 0.263], [1.609, 0.667, 0.522], [4.01, 0.682, 9.494]], "La": [[0.893, 2.831, 8.915], [4.887, 6.35, 7.361], [8.759, 0.332, 9.057], [0.216, 7.975, 0.66], [1.414, 6.352, 8.574], [1.947, 4.394, 5.513], [5.934, 9.877, 7.313], [5.689, 4.765, 4.053], [4.399, 1.241, 3.801], [9.39, 4.536, 6.385], [2.481, 3.624, 1.771], [9.17, 7.897, 8.266], [7.657, 1.489, 5.51]], "Lu": [[4.511, 2.602, 6.996], [10.069, 10.206, 5.766], [5.345, 10.831, 0.914], [5.661, 6.112, 0.529], [2.189, 8.639, 5.854], [1.499, 10.386, 3.388], [4.848, 8.345, 4.132], [7.021, 2.8, 1.542], [6.944, 3.691, 8.776], [9.615, 11.066, 2.028], [1.119, 10.313, 8.614]], "O": [[7.426, 10.478, 1.436], [7.81, 9.303, 9.527], [4.291, 8.71, 6.217], [10.983, 0.551, 3.851], [3.203, 4.204, 7.85], [1.893, 4.58, 10.189], [4.287, 4.513, 0.612], [3.639, 9.937, 8.718], [7.449, 8.128, 2.456], [0.642, 2.057, 6.031], [2.844, 10.903, 4.935], [11.019, 5.769, 4.797], [5.039, 2.506, 9.088], [8.543, 10.751, 3.884], [9.435, 2.871, 4.868], [5.476, 8.46, 0.065], [6.896, 4.989, 2.041], [0.569, 10.368, 1.418], [7.58, 3.831, 10.832], [10.476, 6.653, 10.032], [5.399, 10.22, 3.045], [6.057, 4.053, 6.638], [2.671, 1.106, 7.905], [1.007, 10.565, 6.523], [2.57, 0.91, 2.311], [0.57, 3.604, 3.543], [3.31, 10.716, 11.124], [9.888, 4.618, 1.683], [0.563, 2.264, 1.09], [3.62, 3.909, 3.701], [10.276, 6.918, 2.584], [10.248, 3.508, 10.373], [7.032, 7.616, 7.251], [5.753, 6.705, 5.171], [8.391, 2.376, 7.783], [1.444, 8.585, 9.799], [2.865, 2.109, 10.55], [8.985, 1.814, 1.321], [0.433, 0.632, 9.941], [2.673, 8.336, 3.683], [8.102, 6.039, 4.474], [7.975, 6.707, 0.282], [1.578, 5.86, 2.377], [0.208, 8.914, 4.478], [2.677, 6.491, 6.333], [4.564, 6.694, 2.522], [9.171, 8.048, 5.758], [0.303, 7.727, 6.884], [6.515, 2.528, 3.701], [5.51, 5.221, 9.523], [9.542, 9.331, 0.552], [5.862, 0.076, 9.895], [8.479, 5.307, 8.581], [5.282, 1.649, 1.384], [5.537, 0.837, 6.285], [6.794, 9.056, 4.883], [0.21, 4.57, 7.46], [8.19, 10.834, 6.884], [3.615, 6.974, 9.318], [2.624, 7.995, 0.916], [10.226, 10.001, 8.18], [3.097, 2.24, 5.533]]}}, "run_times": ["melt and quench on the learned potential PET-MAD-S 1.6 (with VASP's single points, to correct its pressure), 6 runs (101 atoms): 7,446 to 23,428 s each on 4 vCPUs (AMD EPYC, Intel Xeon).", "r²SCAN+rVV10 relaxation in VASP, 6 runs (101 atoms): 1,736 to 9,022 s each on 16 vCPUs (AMD EPYC).", "r²SCAN response to a field in VASP, 4 runs (101 atoms): 2,536 to 5,132 s each on 16 vCPUs (AMD EPYC, Intel Xeon).", "r²SCAN+rVV10 force constants in VASP, 4 runs (101 atoms): 2,004 to 2,805 s each on 16 vCPUs (AMD EPYC).", "r²SCAN+rVV10 elastic constants in VASP, 5 runs (101 atoms): 2,019 to 3,668 s each on 16 vCPUs (AMD EPYC, Intel Xeon).", "HSE06 levels in VASP, 4 runs (101 atoms): 591 to 2,032 s each on 16 vCPUs (AMD EPYC, Intel Xeon).", "r²SCAN optical spectrum in VASP, 4 runs (101 atoms): 1,478 to 2,630 s each on 16 vCPUs (AMD EPYC, Intel Xeon).", "r²SCAN+rVV10 elastic constants in VASP, with no result: 3,079 s on 16 vCPUs (AMD EPYC)."]}